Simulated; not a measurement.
{"formula": "BaGa2Te4", "space_group": "I422", "property": "effective masses", "method": {"name": "r²SCAN+rVV10 without spin–orbit coupling or phonons, as the bare bands' conductivity masses, averaged over each edge's carriers at 300 K", "program": "Our DFT code and BoltzTraP2 26.3.1", "known_error": "In our tests against HSE06 with spin–orbit coupling, r²SCAN's mean masses were 8% off for the electrons of 12 semiconductors and 13% off for the holes of nine, which were mostly too light."}, "notes": ["A carrier's mass is the harmonic mean over directions.", "The distance to the next band is the least at one k-point, among the states within 0.1 eV of the edge.", "Spin–orbit coupling on its heavy atoms can change the masses markedly.", "Coordinates of k are in the reciprocal axes of the conventional cell.", "The remaining notes are on the crystal's structure and ground state.", "Without spin–orbit coupling, a narrow gap in r²SCAN+rVV10 of a compound of Sb, Te, Hg or Tl can be too wide as well as too narrow.", "With spin–orbit coupling a gap in r²SCAN+rVV10 is usually too narrow, so it needn't be nearer the real one than the gap without."], "caution": "The crystal's structure or ground state is in some doubt; see the notes after the results.", "structure": {"cell": {"a": 8.509, "c": 6.719}, "sites": [["Ba", "2a", 0, 0, 0], ["Ga", "4c", 0, 0.5, 0], ["Te", "8j", 0.1691, 0.6691, 0.25]], "relaxed_in": "r²SCAN+rVV10", "starting_structure": "a calculated one from the Materials Project"}, "values": {"electron_mass_mₑ": 0.25, "electron_masses_by_direction_mₑ": {"in the ab plane": 0.25, "along c": 0.24}, "electron_density_of_states_mass_mₑ": 0.24, "effective_density_of_conduction_states_at_300_K_per_cm3": 3e+18, "conduction_bottom_at": "zone-boundary point k = (1, 0, 0)", "distance_to_the_next_conduction_band_eV": 2.1, "hole_mass_mₑ": 0.62, "hole_masses_by_direction_mₑ": {"in the ab plane": 0.93, "along c": 0.37}, "hole_density_of_states_mass_mₑ": 0.98, "effective_density_of_valence_states_at_300_K_per_cm3": 2.4e+19, "valence_top_at": "Γ", "distance_to_the_next_valence_band_eV": 0.0}, "ground_state": {"method": "r²SCAN+rVV10", "program": "our DFT code", "energy_above_hull_meV_per_atom": 7, "magnetic_order": "none"}, "repeats": [{"of": "a calculation of effective masses", "report": ["Carrier masses, on the structure that our DFT code relaxed, by BoltzTraP2 on VASP's bands in r²SCAN+rVV10 without spin–orbit coupling, whose gap is 0.75 eV. They are averaged over the carriers in all of a band edge's valleys at 300 K, with one relaxation time. Below, k is in the reciprocal axes of the conventional cell.", "Electrons, whose edge lies at the zone-boundary point k = (1, 0, 0): 0.25 mₑ in the ab plane and 0.24 along c, with a harmonic mean of 0.25. Their density-of-states mass, with all bands and valleys, is 0.24 mₑ. At the edge's own wavevector, the next band lies 2.22 eV higher. Among the states within 0.1 eV of the edge, that vertical distance falls to about 2.10 eV.", "Holes, whose edge lies at Γ: 0.88 mₑ in the ab plane and 0.42 along c, with a harmonic mean of 0.64. Their density-of-states mass, with all bands and valleys, is 1.10 mₑ. At the edge's own wavevector, the next band lies 0.10 eV lower. Among the states within 0.1 eV of the edge, that vertical distance falls to about 0.01 eV.", "Each run chooses its own uniform k-mesh, which here has 216 points, so part of any difference from another run may be the mesh's."], "run_times": {"this_calculation": ["BoltzTraP2, band interpolation and Boltzmann transport (7 atoms, 4 bands, 586 irreducible k-points): 15 s on 4 vCPUs (AMD EPYC)."]}}], "notes_on_the_results": {"notes": ["The remaining notes are on the crystal's structure and ground state.", "The crystal lies 7 meV per atom above another structure of this formula, one built by analogy with a form of BaAl₂Te₄, in space group P4/nbm."]}, "run_times": {"this_property": ["Our DFT code, r²SCAN+rVV10 single point with band energies (7 atoms, 96 k-points, bands at 30 k-points): 13 s on 4 vCPUs (AMD EPYC).", "Our DFT code, r²SCAN+rVV10 single point with band energies, 5 runs (7 atoms, 96 k-points): from 14 s (bands at 213 k-points) to 20 s (bands at 320 k-points) on 16 vCPUs, summing to 84 s.", "BoltzTraP2, band interpolation and Boltzmann transport (7 atoms, 4 bands, 551 irreducible k-points): 15 s on 4 vCPUs (AMD EPYC).", "Together these used 24 vCPU-minutes."]}}